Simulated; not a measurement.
{"fragment": "Ir(acac)3", "formula": "IrC15H21O6", "covered_by": "CO*, 10 in the cell, or 5.5 a nm²", "abbreviations": {"acac": "acetylacetonate, C5H7O2"}, "face": "Ir(211)", "about": "Part of a network of reactions for the thermal atomic layer deposition of Ir on itself. The slab was cut from the crystal at rev-vdW-DF2's lattice (a = 3.859 Å), and is 8.5 Å thick, with its lowest 50% of atoms held. It has (111) terraces three atoms wide, between (100) steps. In rev-vdW-DF2's tests of this slab with Cl, CO and an adatom, a finer k-mesh than the energies' moved an energy of adsorption by up to 0.008 eV (0.4%), a wider cell (where the site was the same) by 0.009 eV (0.5%), and more held layers by 0.02 eV (1.2%), where the percentages are of those energies' mean size.", "method": "Plane-wave PAW DFT in our DFT code. rev-vdW-DF2 made the structures and vibrations, from starts that learned potentials proposed, and r²SCAN+rVV10, optB88-vdW and RPBE are single points on those structures. optB88-vdW is close kin to rev-vdW-DF2, so their agreement shows little. RPBE has no dispersion, so it binds large fragments too weakly, to the slab and to each other. A star marks what is adsorbed. Energies are electronic, with no zero-point energy unless they say so. PET-MAD ran with D3 dispersion. The slab is Ir120, with its lowest 60 atoms held, in a cell of 1.82 nm² by 30 Å, with a dipole correction. Its k-mesh is 2×2 shifted for structures and 2×2 shifted for energies, which are extrapolated from a Gaussian smearing of 0.2 eV. Each energy had a search for lower electronic states. rev-vdW-DF2's also tested for a magnet, and the other methods have spin only where it found one. In a bond or a structure the slab's atoms are marked (s) and the layer's (l), and z is from the slab's highest atom under the layer alone. Atoms count as bonded within 1.22 times the sum of their covalent radii plus 0.1 Å, and hollows of different stacking aren't told apart. Wavenumbers are with the slab held still, so by the reduced mass the stretch of a bond to one of its atoms is too low, by up to about half where that atom is much the lighter. The layer is held still too, so the stretch of a heavy atom's bond to one of its light atoms can be several times too low. The layer's copies are spectators, and whatever the equation names is added to them. Every structure has that same count, which stay whole on the slab but are arranged anew, and its energy is taken against the layer alone, as its own search arranged it, which needn't be the lowest way. What is added can squeeze the spectators into the rest of a small cell, which can cost more than on a wide face at this coverage. Only a metal atom that is added, bare or in a complex, may bond to spectators, and not if one of its ligands is their like. Any other bond to one counts as another species, and so as another step. Whether such a layer would form, or last at a process's temperature, isn't tested here.", "the_layer_alone_in_rev-vdW-DF2": {"copies_by_their_bonds": {"C to 1 Ir": 10}}, "known_errors": ["Against 9 binding energies of H, O and small molecules on Ru, Rh and Ir, derived from measurements, the mean absolute error was 0.33 eV (29% of the mean size) in rev-vdW-DF2, 0.49 (43%) in r²SCAN+rVV10, 0.33 (29%) in optB88-vdW and 0.29 (25%) in RPBE. In rev-vdW-DF2, all of them were too strong. RPBE's error is mostly that of NH₃ and two alkanes, which it binds too weakly or not at all. In rev-vdW-DF2, 7 differences between them of over 0.2 eV (0.61 on average) were 25% off, and 100% had the right sign. So rev-vdW-DF2 missed our pass mark (0.2 eV and 25%, with differences under 50% off and 85% right in sign). Trends between faces are barely tested. No measured case had a halogen, a precursor or a large ligand, or was on Mo or a compound.", "In all 26 whole reactions that were checked against tabulated enthalpies (of metal halides, carbonyls and RuO₄), all four methods put the way from the gaseous precursor to the film too far uphill, by a mean 1.6 to 1.9 eV a molecule (47% to 57% of the mean size). Their spread doesn't show this error, and how it's shared among the steps is unknown.", "That check is of clean faces. Among spectators only two values were checked, water's binding among O on Ru and CO's barrier to burning among O on Rh (with 0.44 of a layer, against the measured 0.5), and the mean absolute error was 0.18 eV (20% of the mean size) in rev-vdW-DF2, 0.33 (37%) in r²SCAN+rVV10, 0.18 (21%) in optB88-vdW and 0.27 (30%) in RPBE. These are too few for a pass.", "A lower arrangement may exist. A fragment that is no step's reactant has seldom had such a start.", "Of 161 random states and tops on covered faces, a search twice as long from another seed found one lower by over 0.1 eV for 29 (18%), by 1.12 eV at most, and only a higher one for 25. It found one for 1 of the 2 that had none.", "In 14 random cases with no spin in the narrower cells, VASP's r²SCAN+rVV10 gave the saddles' heights over their two ends within 0.008 eV of this program's on average (1.0% of their mean size), and 0.04 eV at worst."], "search": "The learned potential PET-MAD relaxed 56 starts, and then 32 changes to the lowest. The starts brought the free molecule down onto the layer or into a hole in it, or took its poses from the clean face, so a lower form may lie behind a barrier. Another learned potential relaxed the lowest again. DFT relaxed 5 of the proposed structures.", "reaction": "Ir(acac)3(g) → Ir(acac)3*", "its_energy_eV": {"covered": {"rev-vdW-DF2": -2.07, "r²SCAN+rVV10": -2.79, "optB88-vdW": -2.3, "RPBE": 2.07, "range": "4.86 eV, 211% of their mean size (0.72 eV without RPBE)", "signs": "differ, but only by RPBE's"}, "clean": {"rev-vdW-DF2": -3.22, "r²SCAN+rVV10": -3.99, "optB88-vdW": -3.32, "RPBE": -0.34}}, "rise_from_the_clean_face_eV": {"rev-vdW-DF2": 1.15, "r²SCAN+rVV10": 1.2, "optB88-vdW": 1.03, "RPBE": 2.41, "range": "1.38 eV, 95% of their mean size (0.17 eV without RPBE)", "signs": "agree"}, "in_rev-vdW-DF2": {"bonded": "C to 1 Ir (×3); O to 1 Ir", "bonded_on_the_clean_face": "C to 1 Ir (×3); O to 1 Ir", "bonds_to_the_slab_Å": {"C8–Ir(s)": [2.25], "C20–Ir(s)": [2.16], "O21–Ir(s)": [2.08], "C22–Ir(s)": [2.18]}, "own_bonds_Å": {"C2–C6": 1.5, "Ir1–O7": 2.01, "C6–O7": 1.27, "C6–C8": 1.46, "C8–C10": 1.46, "C10–C11": 1.5, "Ir1–O15": 2.01, "C10–O15": 1.27, "C16–C20": 1.5, "Ir1–O21": 2.05, "C20–O21": 1.41, "C20–C22": 1.45, "C22–C24": 1.46, "C24–C25": 1.49, "Ir1–O29": 2.02, "C24–O29": 1.27, "C30–C34": 1.5, "Ir1–O35": 2.0, "C34–O35": 1.29, "C34–C36": 1.4, "C36–C38": 1.4, "C38–C39": 1.5, "Ir1–O43": 2.0, "C38–O43": 1.29}, "bader_charge_e": 0.33, "bader_charges_e": {"Ir1": 1.58, "C2": 0.01, "C6": 0.78, "O7": -1.05, "C8": -0.14, "C10": 0.79, "C11": 0.0, "O15": -1.04, "C16": 0.03, "C20": 0.41, "O21": -0.98, "C22": -0.12, "C24": 0.8, "C25": 0.01, "O29": -1.03, "C30": 0.02, "C34": 0.72, "O35": -1.06, "C36": -0.04, "C38": 0.72, "C39": 0.03, "O43": -1.04}, "work_function_eV": {"the_layer_alone": 6.26, "with_it": 4.54}, "wavenumbers_cm-1": "13i 33 41 51 60 65 76 80 90 98 99 115 123 136 143 163 170 195 202 206 214 224 233 239 244 255 260 270 276 285 300 313 319 328 354 378 413 423 440 456 470 480 517 519 540 598 612 634 641 652 654 685 695 699 781 782 807 818 889 915 920 928 947 967 969 987 992 995 1002 1005 1006 1007 1017 1019 1023 1094 1168 1194 1196 1223 1237 1267 1329 1331 1336 1338 1352 1354 1378 1385 1386 1390 1398 1399 1400 1410 1411 1415 1421 1422 1423 1427 1451 1486 1499 1521 1522 1528 2893 2897 2915 2920 2953 2961 2977 2981 2984 2990 2990 3008 3010 3016 3023 3059 3060 3062 3063 3068 3116", "to_the_nearest_spectators_Å": ["H14–O(l) 2.59", "H26–O(l) 2.73", "H5–C(l) 2.78"], "structure_Å": "Ir1 0.00 0.00 3.52; C2 -1.98 -3.54 2.36; H3 -1.72 -4.41 1.74; H4 -2.14 -3.90 3.39; H5 -2.91 -3.08 2.01; C6 -0.88 -2.53 2.40; O7 -1.24 -1.35 2.70; C8 0.50 -2.95 2.21; H9 0.60 -4.05 2.23; C10 1.64 -2.32 2.87; C11 2.96 -3.02 2.85; H12 3.35 -3.05 1.82; H13 3.68 -2.50 3.49; H14 2.85 -4.07 3.16; O15 1.59 -1.22 3.51; C16 2.03 2.93 2.00; H17 1.97 4.02 1.87; H18 2.77 2.53 1.29; H19 2.37 2.69 3.02; C20 0.68 2.30 1.78; O21 0.71 0.89 1.82; C22 -0.53 2.97 2.19; H23 -0.43 4.03 2.44; C24 -1.65 2.35 2.88; C25 -2.95 3.08 2.95; H26 -3.61 2.64 3.70; H27 -3.45 3.03 1.96; H28 -2.78 4.15 3.16; O29 -1.60 1.24 3.49; C30 2.26 2.39 6.24; H31 2.35 2.39 7.33; H32 3.25 2.21 5.79; H33 1.93 3.39 5.90; C34 1.30 1.35 5.75; O35 1.15 1.34 4.47; C36 0.65 0.50 6.66; H37 0.88 0.65 7.71; C38 -0.26 -0.53 6.37; C39 -0.88 -1.33 7.48; H40 -1.97 -1.23 7.44; H41 -0.65 -2.40 7.33; H42 -0.51 -1.02 8.46; O43 -0.66 -0.88 5.20; Ir(s) 0.63 -2.54 0.00; Ir(s) -0.42 2.87 0.01; Ir(s) 0.10 0.18 -0.04; O(l) 1.94 -6.44 2.62; O(l) -6.04 1.70 2.86; C(l) -5.59 -3.77 1.82"}, "run_times": ["a search for a fragment's layers with the learned potential PET-MAD (196 atoms): 5,091 s on 16 vCPUs (AMD EPYC).", "anneals by molecular dynamics, and relaxations with a learned potential, and not DFT (140 atoms): 87 s on one shared H100.", "relaxations with a learned potential, and not DFT, 2 runs (140 to 183 atoms): 1 to 5 s each on one shared H100.", "rev-vdW-DF2 relaxation of a slab in our DFT code, 9 runs (140 to 183 atoms): 202 to 3,332 s each on 16 vCPUs (AMD EPYC, Intel Xeon).", "rev-vdW-DF2 single point on a slab in our DFT code, with a search for lower electronic states, 4 runs (140 to 183 atoms): 143 to 827 s each on 16 vCPUs (AMD EPYC, Intel Xeon).", "a search for a fragment's poses with the learned potential PET-MAD (163 atoms): 3,095 s on 16 vCPUs (AMD EPYC).", "a search for a fragment's poses among spectators with the learned potential PET-MAD (183 atoms): 981 s on 16 vCPUs (AMD EPYC).", "r²SCAN+rVV10 single point on a slab in our DFT code, with a search for lower electronic states, 2 runs (140 to 183 atoms): 504 to 547 s each on 16 vCPUs (AMD EPYC, Intel Xeon).", "optB88-vdW single point on a slab in our DFT code, with a search for lower electronic states, 2 runs (140 to 183 atoms): 98 to 245 s each on 16 vCPUs (AMD EPYC, Intel Xeon).", "RPBE single point on a slab in our DFT code, with a search for lower electronic states, 2 runs (140 to 183 atoms): 92 to 110 s each on 16 vCPUs (AMD EPYC).", "rev-vdW-DF2 force constants of an adsorbate by finite differences in our DFT code, 8 runs (183 atoms): 1,696 to 2,927 s each on 16 vCPUs (AMD EPYC, Intel Xeon)."]}